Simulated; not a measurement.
{"formula": "Rb3Ac3HfO8", "space_group": "R-3m", "property": "spin–orbit splittings at the band edges", "method": {"name": "r²SCAN with spin–orbit coupling", "program": "dft", "known_error": "In our tests on 11 semiconductors with no atom heavier than tellurium, r²SCAN's split-off energies were typically 5% under the measured ones (in Carrier and Wei, arXiv:cond-mat/0403409), while its gaps are usually too narrow, and its spin splittings have had only one test against measurement (Sakano et al., arXiv:1205.3005)."}, "notes": ["The bands, and so the gap, were made self-consistent with spin–orbit coupling, with no atom moved.", "The crystal has an inversion, which with time reversal keeps every level twofold, so no band's spins are split.", "The remaining notes are on the crystal's structure and ground state.", "The gap in r²SCAN is typically 20 to 30% too narrow, by our tests.", "With spin–orbit coupling a gap in r²SCAN is usually too narrow, so it needn't be nearer the real one than the gap without."], "structure": {"cell": {"a": 7.421, "c": 19.809}, "sites": [["Rb", "9d", 0.5, 0, 0.5], ["Ac", "9e", 0.5, 0, 0], ["Hf", "3a", 0, 0, 0], ["O", "6c", 0, 0, 0.2707], ["O", "18h", 0.1433, 0.8567, 0.0557]], "relaxed_in": "r²SCAN", "starting_structure": "a calculated one from the Alexandria database"}, "values": {"r²SCAN_gap_without_the_coupling_eV": 2.92, "r²SCAN_gap_with_the_coupling_eV": 2.66, "valence_top_at": "Γ", "conduction_bottom_at": "Γ", "valence_spin_splitting_meV": 0, "valence_spin_splitting_coefficient_α_eV_Å": 0, "conduction_spin_splitting_meV": 0, "conduction_spin_splitting_coefficient_α_eV_Å": 0}, "ground_state": {"method": "r²SCAN", "program": "dft", "energy_above_hull_meV_per_atom": 69, "magnetic_order": "none"}, "notes_on_the_results": {"notes": ["Without the coupling, neither edge is a threefold level that lies clear of the other bands, so no split-off energy is given."]}, "run_times": {"this_property": ["r²SCAN+SOC single point with band energies (15 atoms, 3×3×3 k-mesh, with a search for the band edges over many further k-points): 2.3 min on 16 vCPUs (Intel Xeon)."]}}